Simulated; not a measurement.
{"formula": "Sn5S2Br6", "space_group": "C2/m", "property": "Bader charges", "method": {"name": "r²SCAN+rVV10, with Bader's analysis of the density", "program": "our DFT code", "known_error": "In our tests on over 100 crystals, our DFT code's and VASP's mean charges of an element differed by 0.01 e in the median, and by about 0.3 e at most, in perchlorates, where our DFT code's match a calculation with all the electrons."}, "notes": ["Sites are numbered by element in the order of the structure's list, and are given only where an element's atoms differ by 0.05 e or more.", "A Bader charge is not an oxidation state: in a salt it's usually smaller, and in an alloy it also counts how the atoms share the space.", "Our own script averages the atoms' charges, and gives any maximum of the density on a bond between two like atoms of a non-metal or metalloid to those atoms.", "The values leave out spin–orbit coupling.", "The remaining notes are on the crystal's structure and ground state.", "The gap in r²SCAN+rVV10 is typically 20 to 30% too narrow, by our tests."], "values": {"mean_charges_e": {"Sn": 1.15, "S": -1.0, "Br": -0.63}, "charges_of_unlike_sites_e": {"Sn1": 1.19, "Sn2": 1.09, "Sn3": 1.19}, "mean_basin_volumes_Å3": {"Sn": 24.0, "S": 25.3, "Br": 35.7}}, "structure": {"cell": {"a": 13.469, "b": 4.192, "c": 13.818, "beta": 99.18}, "sites": [["Sn", "2a", 0, 0, 0], ["Sn", "4i", 0.1215, 0, 0.464], ["Sn", "4i", 0.2168, 0, 0.771], ["S", "4i", 0.2825, 0, 0.5994], ["Br", "4i", 0.1222, 0, 0.2001], ["Br", "4i", 0.3664, 0, 0.0577], ["Br", "4i", 0.4165, 0, 0.3442]], "relaxed_in": "r²SCAN+rVV10", "starting_structure": "a calculated one, made by putting other elements into a structure from the Materials Project or the Crystallography Open Database and relaxing it with the learned potential PET-OMat"}, "ground_state": {"method": "r²SCAN+rVV10", "program": "our DFT code", "energy_above_hull_meV_per_atom": 12, "magnetic_order": "none"}, "run_times": {"this_property": ["Our DFT code, r²SCAN+rVV10 single point with Bader charges (13 atoms, 108 k-points): 16 s on 16 vCPUs (Intel Xeon)."]}}